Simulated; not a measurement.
{"formula": "La3MoO7", "space_group": "Cmcm", "property": "relaxed structure and formation energy", "method": {"name": "r²SCAN+U (U = 2.7 eV on Mo)", "program": "dft", "known_error": "On oxides and halides with a U in our tests, it missed measured formation enthalpies by 0.03 eV per atom and volumes by 1% on average. Its competing phases and elements may have used one too. Put on one zero, their energies agreed within 0.13 meV per atom in nine of ten, but about one magnetic run in fifty ended in another state."}, "notes": ["The hull is built from a list of measured and predicted phases of these elements, in the same method. Most of those were relaxed by a learned potential and then loosely by DFT, which in a few left the potential's cell as it was.", "The energies of the metals with a U, and of O₂, F₂ and Cl₂, each have a shift that is fitted to measured formation enthalpies.", "A label such as La1 counts that element's sites, in the structure's order.", "The formation energy is relative to double hcp La, Mo's fitted energy and O₂'s fitted energy.", "Its gap is called direct or indirect in the zone of the magnetic cell, which is twice as large as the crystal's primitive cell and folds its bands.", "The gap in r²SCAN+U may be too narrow, but a U on Mo or W can also open a gap in a crystal that is really a metal.", "r²SCAN+U can choose the wrong magnetic order, or give one to a crystal that really has none.", "A U can give moments to a compound with one d electron that really has none, as it does the metal SrVO₃, and VO₂, whose ions really pair."], "caution": "Some of these results are doubtful; see the notes after them.", "values": {"formation_energy_eV_per_atom": -3.302, "energy_above_hull_meV_per_atom": 19, "band_gap_eV": 1.18, "gap_is_direct": true, "least_direct_gap_eV": 1.18, "density_g_per_cm3": 6.26, "volume_Å3_per_atom": 15.07, "magnetic_order": "antiferromagnetic", "kind_of_order_is_decided_in_this_method": true, "net_moment_μB_per_formula_unit": 0.0, "dimensions_of_bonding": 3, "is_polar": false, "nearest_neighbours_Å": {"Mo–O": 1.97, "La–O": 2.33}, "neighbours": {"La1": "8 O (2 at 2.41, 2 at 2.44 and 4 at 2.74 Å) [distorted LaO₈ cube]", "La2": "7 O at 2.33 to 2.62 Å", "Mo": "6 O (4 at 1.97 and 2 at 2.06 Å) [MoO₆ octahedron, angles 84 to 96°]", "O1 and O3": "4 La at 2.33 to 2.44 Å", "O2": "2 Mo at 2.06 Å (143° apart) and 2 La at 2.62 Å", "O4": "1 Mo at 1.97 Å and 3 La (1 at 2.46, 1 at 2.52 and 1 at 2.74 Å)"}, "shortest_distances_of_other_pairs_Å": {"La–La": 3.6, "La–Mo": 3.69, "Mo–Mo": 3.91}, "lowest_mixture_of_other_formulas": [{"formula": "La5Mo2O12", "space_group": "C2", "share_of_atoms": 0.576, "formation_energy_eV_per_atom": -3.273, "structure_is_by_analogy": true}, {"formula": "La2MoO6", "space_group": "I4_1/acd", "share_of_atoms": 0.273, "formation_energy_eV_per_atom": -3.151, "structure_is_from": "the Materials Project"}, {"formula": "La2O3", "space_group": "P-3m1", "share_of_atoms": 0.151, "formation_energy_eV_per_atom": -3.771, "structure_is_from": "the Materials Project"}], "energy_above_that_mixture_meV_per_atom": 13}, "structure": {"cell": {"a": 7.719, "b": 10.992, "c": 7.814}, "sites": [["La", "4a", 0, 0, 0], ["La", "8g", 0.2332, 0.2674, 0.25], ["Mo", "4b", 0, 0.5, 0], ["O", "4c", 0, 0.133, 0.25], ["O", "4c", 0, 0.4411, 0.25], ["O", "4c", 0, 0.871, 0.25], ["O", "16h", 0.189, 0.3812, 0.527]], "relaxed_in": "r²SCAN+U (U = 2.7 eV on Mo)", "before_relaxation": {"source": "a calculated one from the Alexandria database", "space_group": "Cmcm", "cell": {"a": 7.775, "b": 11.05, "c": 7.861}, "sites": [["La", "4a", 0, 0, 0], ["La", "8g", 0.2338, 0.2668, 0.25], ["Mo", "4b", 0, 0.5, 0], ["O", "4c", 0, 0.1339, 0.25], ["O", "4c", 0, 0.4395, 0.25], ["O", "4c", 0, 0.8714, 0.25], ["O", "16h", 0.1908, 0.38, 0.5274]]}}, "notes_on_the_results": {"notes": ["DFT reaches this structure both by itself and after a learned potential has taken the relaxation's first steps. Its relaxation looked for no distortion of lower symmetry, except any that an order of spins or orbitals brings. A separate calculation of its harmonic phonons, in the same method, gave an imaginary mode. That may mean that the crystal would distort at 0 K, but in a metal or a magnet it can also be only an error of that calculation. These values are for the structure as given.", "Through its 8 O, La1 shares edges with 10 La and 2 Mo. Through its 7 O, La2 shares edges with 7 La and 2 Mo, and corners with 1 La and 2 Mo. Through its 6 O, Mo shares edges with 6 La, and corners with 4 La and 2 Mo (Mo–O–Mo 143°).", "The crystal lies 19 meV per atom above another structure of this formula, one from the Materials Project in space group P2_12_12_1. That structure has a formation energy of −3.321 eV per atom and 14.9 Å³ per atom, and is listed with 44 atoms in its primitive cell. On its own mesh of k-points, that structure's gap is 1.6 eV in r²SCAN+U (a full calculation may find another magnetic order, and a gap that differs by about 1 eV). The Materials Project or the COD lists a sample in that space group.", "Occupations of the d shells' natural orbitals, out of 1 for each spin, with U = 2.7 eV on Mo: Mo, majority 0.98, 0.41, 0.38, 0.31 × 2 and minority 0.39, 0.37, 0.28 × 2, 0.21.", "The electrons with a U may settle in several states, and this is the lowest that a search found in this cell."]}, "run_times": {"relaxation_and_ground_state": ["The learned potential PET-MAD, first guess at the structure, which DFT may not use (22 atoms): 10 s on 4 vCPUs (AMD EPYC).", "r²SCAN+U single point, 2 runs (22 atoms, 36 k-points, spin-polarised): 35 to 72 s each on 4 vCPUs (AMD EPYC).", "r²SCAN+U search for the lowest filling of the orbitals, 3 runs (spin-polarised, light settings): from 57 s (44 atoms, 4 k-points) to 5.8 min (22 atoms, 8 k-points) on 4 vCPUs (AMD EPYC), summing to 9.3 min.", "r²SCAN+U single point, 9 runs: from 14 s (22 atoms, 60 k-points, light settings) to 48 s (22 atoms, 36 k-points, spin-polarised) on 4 vCPUs (AMD EPYC), summing to 4.4 min.", "r²SCAN+U single point, 14 runs (spin-polarised): from 11 s (22 atoms, 72 k-points, light settings) to 57 s (44 atoms, 64 k-points) on 16 vCPUs (AMD EPYC), summing to 5.7 min.", "r²SCAN+U relaxation, 3 runs (spin-polarised): from 18 s (22 atoms, 36 k-points, 5 steps) to 61 s (44 atoms, 18 k-points, 6 steps) on 16 vCPUs (AMD EPYC), summing to 1.7 min.", "r²SCAN+U single point with band energies, 3 runs (44 atoms, 64 k-points, spin-polarised): from 25 s (bands at 6 k-points) to 79 s (bands at 55 k-points) on 16 vCPUs (AMD EPYC), summing to 2.4 min.", "Together these used 3.6 vCPU-hours."]}}